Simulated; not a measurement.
{"material": "amorphous Si₉₁Mg₉ oxynitride with 14% N", "family": "silicate glasses and oxynitrides", "design": {"base": "Si", "second": "Mg", "second_percent": 9, "third": null, "third_percent": 0, "fourth": null, "fourth_percent": 0, "nitrogen": 14}, "nominal_atomic_percent": {"Mg": 3.23, "N": 8.97, "O": 55.12, "Si": 32.67}, "method": "One cell of this glass, which learned potentials quenched from the melt and DFT then relaxed. One cell's values scatter about the glass's. Springs kept the hot anions from pairing. So fast a quench leaves more disorder than a real glass has, and the composition may really crystallise or unmix. VASP then calculated the cells in r²SCAN+rVV10 at one k-point, without spin. A cell counts as relaxed if no force is over 0.15 eV/Å. A learned potential proposes how the ions follow a strain or a field, and directions in which it slides are pinned. That can leave one cell's modulus a fifth too high. The moduli are Voigt's averages, an upper bound. Neighbours are counted within 1.32 times the cation's usual distance to its three nearest anions, and their means are over the cations. The mean bond length averages each kind of bond's median. The formation energy is from the elements' crystals and molecules, whose runs had their own cutoff and k-meshes, with no correction. The electrons' responses are plain r²SCAN's. The spectrum is of independent electrons on a finer mesh, with the empty bands raised by HSE06's shift. Tauc's line is fitted where α is 30,000 to 200,000 per cm, and no gap is given where it ends well below the cells' lowest transitions. The index is at 633 nm, from ε∞ in a finite field, with that spectrum's dispersion.", "check_against_measurements": {"summary": "Against measurements on dense films and bulk glasses of oxides and oxynitrides, this method's mean error, and its root-mean-square error in a change, were: density 1% low and 5% (45 cases); Young's modulus 18% low and 21% (29 cases); index 1% high and 3% (34 cases); dielectric constant κ 3% low and 37% (76 cases); Tauc gap 13% low and 23% (31 cases, and 1 with no value). Over amorphous materials of all sorts, they were 1% high and 2% for 50 bond lengths, and 1% high and 13% for 53 coordination numbers. No formation energy or thermal conductivity was compared.", "properties": {"density": {"bar": "met", "least_change_taken_as_resolved": "12%"}, "Young's modulus": {"bar": "missed, with an error in a change of 21% (23% among films), against a bar of 11% and 64% for predicting no change", "least_change_taken_as_resolved": "26%"}, "refractive index": {"bar": "missed, with an error in a change of 4.1% among films, against a bar of 3.5% and 19% for predicting no change", "least_change_taken_as_resolved": "7%"}, "dielectric constant κ": {"bar": "missed, with an error in a change of 37% (45% among films), against a bar of 15% and 90% for predicting no change", "least_change_taken_as_resolved": "45%"}, "Tauc gap": {"bar": "missed, with an error in a change of 23%, against a bar of 9% and 39% for predicting no change", "least_change_taken_as_resolved": "26%"}, "mean bond length": {"bar": "missed, with an error in a change of 2.7% among films, against a bar of 2% and 22% for predicting no change", "least_change_taken_as_resolved": "4%"}, "mean coordination number": {"bar": "missed, with an error in a change of 13% (15% among films), against a bar of 10% and 69% for predicting no change", "least_change_taken_as_resolved": "17%"}}}, "atoms_in_the_cell": {"Mg": 3, "N": 10, "O": 56, "Si": 34}, "density_g_per_cm3": 2.198, "youngs_modulus_gpa": 65.982, "mean_coordination": 3.973, "mean_bond_length_angstrom": 1.679, "formation_energy_ev_per_atom": -2.61, "bulk_modulus_gpa": 37.733, "shear_modulus_gpa": 27.298, "failures": [], "structure_from_the_learned_potential": {"cubic_cell_side_angstrom": 11.635, "positions_angstrom": {"Mg": [[10.962, 3.614, 2.91], [2.891, 11.356, 6.108], [10.257, 6.44, 8.613]], "N": [[10.903, 8.451, 10.059], [0.974, 2.959, 3.956], [10.434, 5.034, 7.087], [4.439, 4.689, 1.823], [9.305, 3.341, 1.885], [5.817, 9.38, 11.253], [8.357, 6.365, 9.194], [3.932, 10.15, 9.883], [4.074, 2.607, 0.662], [10.845, 9.128, 1.241]], "O": [[8.745, 7.033, 4.589], [2.143, 4.723, 0.279], [8.939, 11.311, 5.058], [7.178, 1.721, 7.589], [8.0, 1.408, 3.34], [11.366, 6.945, 5.445], [8.382, 3.473, 5.892], [3.093, 6.894, 2.025], [0.553, 6.957, 0.466], [2.784, 5.073, 3.904], [0.683, 6.741, 7.721], [6.897, 4.352, 7.801], [5.401, 0.493, 11.075], [5.067, 6.536, 3.698], [9.223, 10.895, 2.482], [5.676, 6.361, 8.816], [1.887, 8.097, 9.463], [4.467, 4.753, 10.638], [6.572, 3.068, 1.905], [4.361, 0.655, 5.414], [7.103, 6.995, 11.59], [1.519, 8.812, 2.68], [8.716, 11.188, 7.643], [6.421, 8.282, 2.088], [9.929, 11.393, 11.59], [2.791, 0.153, 7.948], [7.977, 1.305, 0.696], [8.516, 8.985, 6.306], [1.816, 9.78, 5.731], [1.21, 10.61, 9.774], [4.09, 7.33, 10.702], [2.802, 0.903, 10.501], [10.593, 1.244, 3.611], [8.569, 4.643, 11.239], [5.813, 2.949, 5.74], [3.23, 9.169, 0.724], [10.862, 10.2, 6.504], [3.211, 3.059, 5.578], [7.202, 6.747, 6.718], [4.562, 2.407, 3.46], [8.363, 0.936, 9.782], [10.883, 7.225, 3.029], [0.746, 0.383, 5.272], [4.185, 8.944, 3.227], [10.779, 2.555, 5.851], [11.209, 4.484, 0.521], [3.084, 5.903, 8.765], [11.272, 9.763, 4.008], [0.671, 5.628, 9.94], [6.488, 8.421, 4.725], [8.283, 9.394, 0.528], [10.026, 2.429, 11.054], [6.435, 11.089, 8.917], [1.372, 4.832, 5.997], [9.637, 6.858, 0.019], [10.221, 4.839, 4.396]], "Si": [[9.202, 0.377, 3.645], [11.547, 8.729, 2.779], [9.922, 3.947, 5.926], [5.005, 3.11, 2.118], [10.867, 7.888, 0.038], [4.511, 2.179, 5.104], [3.841, 5.787, 2.941], [0.186, 5.776, 6.488], [4.408, 6.09, 9.71], [10.251, 6.523, 4.354], [2.703, 11.244, 9.384], [4.092, 1.339, 11.287], [9.717, 3.755, 0.334], [7.66, 0.448, 8.438], [7.708, 7.786, 5.6], [2.071, 3.918, 4.822], [5.551, 10.697, 10.19], [0.694, 9.125, 9.739], [6.94, 8.5, 0.567], [0.404, 10.35, 5.366], [8.349, 6.221, 10.863], [9.558, 10.251, 1.054], [2.998, 8.494, 2.195], [9.263, 10.412, 6.358], [7.113, 5.94, 8.14], [4.162, 8.901, 11.056], [5.563, 8.072, 3.449], [1.648, 6.547, 8.984], [0.063, 1.767, 4.731], [0.741, 5.435, 11.574], [7.048, 3.118, 6.755], [3.699, 4.301, 0.355], [9.099, 1.101, 11.181], [7.995, 2.32, 1.992]]}}, "structure_relaxed_by_dft": {"cubic_cell_side_angstrom": 11.596, "positions_angstrom": {"Mg": [[11.001, 3.727, 2.847], [2.874, 11.307, 6.067], [10.239, 6.365, 8.6]], "N": [[10.858, 8.43, 10.022], [0.957, 2.937, 3.91], [10.393, 4.981, 7.05], [4.465, 4.715, 1.805], [9.307, 3.351, 1.925], [5.779, 9.302, 11.201], [8.335, 6.329, 9.165], [3.909, 10.127, 9.841], [4.112, 2.62, 0.649], [10.791, 9.1, 1.245]], "O": [[8.709, 7.049, 4.545], [2.168, 4.729, 0.277], [8.9, 11.242, 5.068], [7.147, 1.713, 7.564], [7.977, 1.402, 3.37], [11.306, 6.93, 5.436], [8.315, 3.475, 5.85], [3.062, 6.886, 2.037], [0.578, 6.967, 0.471], [2.786, 5.024, 3.876], [0.648, 6.705, 7.696], [6.847, 4.333, 7.79], [5.404, 0.457, 11.073], [5.039, 6.538, 3.716], [9.093, 10.799, 2.483], [5.656, 6.382, 8.772], [1.87, 8.102, 9.389], [4.475, 4.733, 10.569], [6.586, 3.1, 1.947], [4.353, 0.615, 5.344], [7.081, 6.928, 11.567], [1.508, 8.829, 2.684], [8.72, 11.165, 7.66], [6.408, 8.249, 2.086], [9.888, 11.351, 11.568], [2.778, 0.174, 7.892], [7.975, 1.336, 0.728], [8.493, 8.94, 6.341], [1.814, 9.718, 5.717], [1.2, 10.606, 9.728], [4.026, 7.288, 10.673], [2.832, 0.926, 10.44], [10.572, 1.122, 3.552], [8.563, 4.597, 11.203], [5.762, 2.936, 5.729], [3.185, 9.148, 0.71], [10.843, 10.154, 6.52], [3.168, 3.001, 5.562], [7.188, 6.699, 6.674], [4.531, 2.423, 3.439], [8.333, 0.976, 9.774], [10.878, 7.179, 3.005], [0.744, 0.369, 5.249], [4.174, 8.95, 3.205], [10.692, 2.512, 5.762], [11.208, 4.485, 0.581], [3.062, 5.882, 8.71], [11.199, 9.717, 4.015], [0.661, 5.621, 9.918], [6.464, 8.431, 4.726], [8.25, 9.334, 0.474], [10.053, 2.415, 11.06], [6.426, 11.053, 8.901], [1.362, 4.811, 5.954], [9.63, 6.8, 0.017], [10.174, 4.834, 4.37]], "Si": [[9.151, 0.326, 3.641], [11.5, 8.706, 2.77], [9.863, 3.918, 5.875], [5.017, 3.132, 2.115], [10.83, 7.87, 0.032], [4.484, 2.152, 5.073], [3.832, 5.78, 2.936], [0.17, 5.74, 6.454], [4.387, 6.076, 9.656], [10.206, 6.514, 4.327], [2.693, 11.237, 9.336], [4.109, 1.335, 11.26], [9.712, 3.742, 0.368], [7.644, 0.459, 8.434], [7.681, 7.773, 5.587], [2.055, 3.88, 4.788], [5.535, 10.641, 10.165], [0.666, 9.128, 9.674], [6.906, 8.442, 0.555], [0.402, 10.3, 5.357], [8.33, 6.174, 10.83], [9.494, 10.198, 1.052], [2.977, 8.488, 2.187], [9.242, 10.367, 6.377], [7.089, 5.923, 8.112], [4.114, 8.866, 11.004], [5.545, 8.068, 3.445], [1.633, 6.539, 8.945], [0.041, 1.732, 4.656], [0.762, 5.441, 11.556], [7.001, 3.11, 6.734], [3.725, 4.307, 0.344], [9.087, 1.113, 11.167], [7.998, 2.337, 2.036]]}}, "run_times": ["melt and quench on the learned potential PET-MAD-S 1.6 (with VASP's single points, to correct its pressure), 6 runs (95 to 105 atoms): 3,363 to 9,855 s each on 4 vCPUs (AMD EPYC, Intel Xeon).", "r²SCAN+rVV10 relaxation in VASP, 6 runs (95 to 105 atoms): 232 to 525 s each on 16 vCPUs (AMD EPYC, Intel Xeon).", "r²SCAN response to a field in VASP, 4 runs (95 to 105 atoms): 604 to 1,524 s each on 16 vCPUs (AMD EPYC, Intel Xeon).", "r²SCAN response to a field in VASP (again, by damped steps, as the Born charges had missed their sum rule), 3 runs (95 to 103 atoms): 1,316 to 1,621 s each on 16 vCPUs (Intel Xeon).", "r²SCAN+rVV10 force constants in VASP, 4 runs (95 to 105 atoms): 512 to 694 s each on 16 vCPUs (Intel Xeon).", "r²SCAN+rVV10 elastic constants in VASP, 6 runs (95 to 105 atoms): 519 to 997 s each on 16 vCPUs (AMD EPYC, Intel Xeon).", "HSE06 levels in VASP, 4 runs (95 to 105 atoms): 119 to 170 s each on 16 vCPUs (AMD EPYC).", "r²SCAN optical spectrum in VASP, 4 runs (95 to 105 atoms): 492 to 1,409 s each on 16 vCPUs (AMD EPYC, Intel Xeon)."]}